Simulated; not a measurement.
{"formula": "CaTi2O5", "space_group": "Pbam", "property": "point defect", "of": {"defect": "Al on Ti's site", "site": ["Ti", "4e", 0, 0, 0.2407]}, "method": {"name": "HSE06 supercell at one k-point, with the atoms held where r²SCAN left them after a search in PBEsol, and corrected for its size", "program": "VASP 6.6.1, with our DFT code for the band gap and the permittivities, and pydefect 0.10.1 for the correction", "known_error": "Only two deep acceptors' levels were checked, which were 0.06 and 0.13 eV deeper than measured; it binds localised holes less deeply than our study in r²SCAN, by up to 2 eV in the widest gaps."}, "notes": ["This Al has no valence electron left to give once the defect's charge is −1, so at +1 the further holes are on the host's atoms. Only the nearest neighbours are listed, so longer bonds may be left out.", "The remaining notes are on the crystal's structure and ground state.", "In a wide-gap oxide of Ti, V, Nb, Ta, Mo or W, the gap in r²SCAN is typically 0 to 15% below the measured edge of absorption, by our tests."], "caution": "Some of these results are doubtful; see the notes after them.", "structure": {"cell": {"a": 7.559, "b": 8.531, "c": 5.854}, "sites": [["Ca", "4g", 0.1362, 0.3353, 0], ["Ti", "4e", 0, 0, 0.2407], ["Ti", "4h", 0.1152, 0.6424, 0.5], ["O", "4f", 0, 0.5, 0.2871], ["O", "4g", 0.1566, 0.0564, 0], ["O", "4h", 0.1585, 0.0742, 0.5], ["O", "8i", 0.1046, 0.7946, 0.2606]], "relaxed_in": "r²SCAN", "starting_structure": "a guess, made by putting other elements into another crystal's structure, and relaxing or resizing it with learned potentials"}, "values": {"host_band_gap_eV": 4.29, "stable_charges": [1, 0, -1], "further_charges_may_be_stable": true, "transition_levels": [{"charges": "+1/0", "above_valence_band_eV": 0.25, "below_conduction_band_eV": 4.04}, {"charges": "0/-1", "above_valence_band_eV": 0.98, "below_conduction_band_eV": 3.31}]}, "ground_state": {"method": "r²SCAN", "program": "our DFT code", "energy_above_hull_meV_per_atom": 0, "magnetic_order": "none"}, "notes_on_the_results": {"notes": ["Charges from +3 to −1 were calculated, in a supercell of 64 atoms whose images lie 9.6 Å apart. There, at one mean-value k-point, away from Γ, VASP relaxed 15 defect structures with PBEsol, and then, with r²SCAN, the best at each charge that the defect held. A relaxation stops, often at its first step in the second functional, once it is predicted to gain under 4 meV more in the first or 8 meV in the second, and that gain is counted. One that runs out of steps may have up to 50 meV left. The size correction (after Kumagai and Oba) uses a static permittivity of 15 to 44 by axis. Of two sites it is on the one that is lowest at a charge of −1, by 0.19 eV in PBEsol. Its other charges were started only there, and on another site its levels may differ.", "VASP then ran HSE06 on four of the defect's structures and on the perfect cell, with the atoms held. Those are the states that were stable in r²SCAN or might become so, and the hybrid hasn't tested any other charge. The valence-band top is the perfect cell's highest level, moved by r²SCAN's step from its k-point to the true top, and the gap of 4.3 eV is HSE06's by our DFT code.", "As the Fermi level rises through the gap, the defect's charge goes from +1 to 0, then −1. (+1/0) lies 0.25 eV above the valence-band top and 4.04 eV below the conduction-band bottom. (0/−1) lies 0.98 eV above the valence-band top and 3.31 eV below the conduction-band bottom.", "Counting from the valence-band top, the study from r²SCAN's energies, in the same gap, has (0/−1) at 1.10 eV. That study's energy at a charge of 0 isn't plain r²SCAN's, whose self-interaction tends to spread a carrier. The trapped hole's energy is taken from its orbital, as calculated in the same structure without that carrier.", "At a charge of −1, it has 6 O at 1.90 to 1.93 Å, where Ti had 6 O at 1.90 to 2.03 Å. At a charge of 0, with one unpaired electron and 74% of the atoms' spin on one O, it has 6 O at 1.85 to 1.94 Å, where Ti had 6 O at 1.90 to 2.03 Å. At a charge of +1, it has 6 O at 1.81 to 1.89 Å, where Ti had 6 O at 1.90 to 2.03 Å, and lies 0.3 Å off the site, and two O have formed a bond of 1.57 Å.", "With self-interaction taken out, the study in r²SCAN traps a hole 1.10 eV from the valence-band top, at a charge of 0. Methods can differ by half an eV or more on such a carrier, even on one structure.", "No starting structure put a second hole into the first one's distortion, so a state with two may lie lower than any here, which would deepen its level or add one.", "In the study in r²SCAN, the last hole at a charge of +1 is bound hardly more deeply, if at all, than one that traps itself in the perfect crystal, which gains 0.72 eV with its self-interaction avoided. So it may belong or pass to the host, and that charge may not be stable. In such a compound of Ti, HSE06's gap may be too wide as well as too narrow, and the levels' depths err with it."]}, "run_times": {"this_property": ["Our DFT code, r²SCAN single point (32 atoms, 24 k-points): 18 s on 4 vCPUs (AMD EPYC).", "Our DFT code, HSE06 single point with band energies (32 atoms, 16 k-points, bands at 4 k-points): 3.1 min on 16 vCPUs (AMD EPYC).", "Our DFT code, r²SCAN single point with band energies (32 atoms, 54 k-points, bands at 4 k-points): 24 s on 4 vCPUs (AMD EPYC).", "Our DFT code, r²SCAN DFPT Γ-point phonons, permittivity and Born charges with their ground state (32 atoms, 24 k-points, further k-points of its own for the field's response): 92 s on 16 vCPUs (AMD EPYC).", "pydefect, finite-size charge corrections, 26 runs: 2 to 4 s each on 4 vCPUs, summing to 60 s.", "Its runs, timed or not, include those on the perfect crystal, and the semilocal search for the defect's structures."]}}